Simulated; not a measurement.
{"formula": "Y2O3", "space_group": "Ia-3", "property": "sound speeds, the Debye temperature, and rough estimates of the thermal conductivity", "method": {"name": "Christoffel's equation for sound, starting from the crystal as relaxed in SCAN", "program": "VASP 6.6.1", "run_in": "SCAN", "by_quantity": ["Debye temperature, longitudinal speed of sound, transverse speed of sound: SCAN, from the elastic constants"], "in_general": "The elastic constants, from strained cells in the ground state's own method, give the speeds and the Debye temperature. Cahill's model gives the conductivity of a glass, and Slack's formula a rough one for the crystal, with no scattering calculated and the anharmonicity guessed from Poisson's ratio. In our test on 51 measured crystals, with r²SCAN's elastic constants, Slack's was typically off by a factor of 2.6, either way. The ground state's own program gives the stresses. Our own scripts fit the elastic constants to them, and apply the published formulas."}, "values": {"longitudinal_sound_speed_of_a_polycrystal_in_km/s": 6.89, "shear_sound_speed_of_a_polycrystal_in_km/s": 3.66, "Debye_mean_of_the_sound_speeds_in_km/s": 4.08, "highest_sound_speed_in_any_direction_in_km/s": 7.06, "lowest_sound_speed_in_any_direction_in_km/s": 3.33, "acoustic_impedance_of_a_polycrystal_in_MRayl": 34.8, "Debye_temperature_from_the_elastic_constants_in_K": 494, "least_lattice_thermal_conductivity_at_300_K_by_Cahill's_model_in_W/(m_K)": 1.09, "lattice_thermal_conductivity_at_300_K_by_Slack's_formula_in_W/(m_K)": 3.7}, "structure": {"cell": {"a": 10.597}, "sites": [["Y", "8a", 0, 0, 0], ["Y", "24d", 0.2825, 0, 0.25], ["O", "48e", 0.0983, 0.1407, 0.63]], "relaxed_in": "SCAN", "starting_structure": "a measured one from the Crystallography Open Database"}, "notes_on_the_results": {"notes": ["Sound, from the elastic constants by VASP's SCAN: in a polycrystal 6.89 km/s lengthwise and 3.66 in shear, from a bulk modulus of 150 GPa, a shear modulus of 67.5 GPa and a density of 5.04 g/cm³. Its acoustic impedance is 34.8 MRayl.", "The three waves' speeds in km/s are 6.67, 3.89 and 3.89 along a. Over all directions they range from 3.33 to 7.06.", "Debye temperature: 494 K, from a mean speed of 4.08 km/s, which is over the single crystal's directions and weights the slowest waves most.", "Cahill's model gives 1.09 W/(m K) at 300 K for the conductivity that its lattice would have as a glass, which is roughly the least that it could have.", "Slack's formula gives 3.7 W/(m K) at 300 K, for 40 atoms in the primitive cell and a Grüneisen parameter of 1.80, which is only guessed from Poisson's ratio, 0.30. No scattering of phonons was calculated."]}, "run_times": {"this_calculation": ["The learned potential PET-OMat, finite-difference Hessian to precondition DFT's relaxation, 3 runs (40 atoms): 10 to 13 s each on 4 vCPUs (Intel Xeon), summing to 35 s.", "VASP, SCAN relaxation in a fixed cell for the elastic constants, 2 runs (40 atoms, 32 k-points): 12 min (3 steps) and 18 min (4 steps) on 32 vCPUs.", "VASP, SCAN relaxation in a fixed cell for the elastic constants (40 atoms, 32 k-points, 2 steps): 7.4 min on 16 vCPUs (AMD EPYC).", "Together these used 18 vCPU-hours."]}}